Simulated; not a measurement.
{"formula": "Tl2Mn3O8", "space_group": "C2/m", "property": "electric field gradients and quadrupole couplings", "method": {"name": "r²SCAN+U (U = 1.7 eV on Mn)", "program": "dft", "known_error": "In our tests on 74 crystals, none a known magnet or with a U, 83 quadrupole couplings lay typically 10% from the measured ones, but small ones can be far off, and in four salts with nearly degenerate d orbitals Fe's Mössbauer splittings were mostly 1.6 to 3 times too large."}, "notes": ["The gradients are for atoms at rest. Vzz is the tensor's principal value of largest size. A coupling is the size of eQVzz/h, for the isotope's tabulated quadrupole moment Q (Stone, IAEA, INDC(NDS)-0833, 2021). A site's number counts its element's sites in the structure's order.", "Spin–orbit coupling is left out, which can move the gradients at and beside Tl. In our tests it moved some heavy elements' by next to nothing, and Bi's in Bi₂Se₃ by over half.", "We haven't compared a gradient at Tl with measurement, so the known error doesn't cover it.", "The gradients are those of the magnetic state, whose order, uneven filling of the orbitals or slight distortion can give a site a gradient or an asymmetry that the structure's symmetry forbids. Where it makes a site's atoms differ, the largest is given. An NQR line leaves out the hyperfine field of that order, which would split it.", "The remaining notes are on the crystal's structure and ground state.", "r²SCAN+U can choose the wrong magnetic order, or give one to a crystal that really has none."], "caution": "Some of these results are doubtful; see the notes after them.", "values": {"sites": {"Tl": {"Vzz_1e21_V_per_m2": -16.0, "asymmetry": 0.46}, "Mn1": {"Vzz_1e21_V_per_m2": 5.06, "asymmetry": 0.29, "Vzz_axis": "at 16° to its shortest bond (to O)", "isotope": "55Mn", "quadrupole_coupling_size_MHz": 40.4, "highest_NQR_line_MHz": 11.9}, "Mn2": {"Vzz_1e21_V_per_m2": -1.64, "asymmetry": 0.4, "Vzz_axis": "along b", "isotope": "55Mn", "quadrupole_coupling_size_MHz": 13.1, "highest_NQR_line_MHz": 3.82}, "O1": {"Vzz_1e21_V_per_m2": -2.97, "asymmetry": 0.15, "isotope": "17O", "quadrupole_coupling_size_MHz": 1.84, "highest_NQR_line_MHz": 0.549}, "O2": {"Vzz_1e21_V_per_m2": -12.4, "asymmetry": 0.26, "isotope": "17O", "quadrupole_coupling_size_MHz": 7.66, "highest_NQR_line_MHz": 2.27}, "O3": {"Vzz_1e21_V_per_m2": 3.72, "asymmetry": 0.56, "isotope": "17O", "quadrupole_coupling_size_MHz": 2.3, "highest_NQR_line_MHz": 0.655}}}, "structure": {"cell": {"a": 10.849, "b": 6.079, "c": 5.027, "beta": 108.39}, "sites": [["Tl", "4i", 0.2823, 0, 0.8453], ["Mn", "2a", 0, 0, 0], ["Mn", "4h", 0, 0.2514, 0.5], ["O", "4i", 0.0957, 0, 0.3885], ["O", "4i", 0.4075, 0, 0.588], ["O", "8j", 0.1146, 0.2243, 0.8724]], "relaxed_in": "r²SCAN+U (U = 1.7 eV on Mn)", "starting_structure": "a calculated one from the Alexandria database"}, "ground_state": {"method": "r²SCAN+U", "program": "dft", "energy_above_hull_meV_per_atom": 54, "magnetic_order": "antiferromagnetic", "kind_of_order_is_decided_in_this_method": false}, "notes_on_the_results": {"notes": ["By Löwdin's projections, Mn1's d orbitals hold 5.04 electrons, and dxy + dx²−y² − (dxz + dyz)/2 − dz² is +0.36, with z along the axis of Vzz; Mn2's d orbitals hold 4.99 electrons, and dxy + dx²−y² − (dxz + dyz)/2 − dz² is −0.04, with z along the axis of Vzz. These counts move charge from anions to cations, so they compare only between sites with like neighbours, and to about 0.03 electron. A positive imbalance makes Vzz more positive, but uneven p orbitals, which aren't counted, often outweigh it.", "At Tl, O1, O2 and O3, a coarser mesh of k-points may change the gradient by up to a quarter, or by 0.04 × 10²¹ V/m² where it is small.", "The remaining notes are on the crystal's structure and ground state.", "Another structure of this formula, one from Alexandria in space group C2/m too, with much the same sites, lies 12 meV per atom below the crystal.", "The electrons with a U may settle in several states, and this is the lowest that a search found in this cell.", "The crystal comes out as a metal with its U, which suits insulators: a U favours moments, and an order of charges or orbitals that would open a gap can be missed."]}, "run_times": {"this_property": ["r²SCAN+U single point with electric field gradients, 2 runs (26 atoms, spin-polarised): 83 s (160 k-points) and 1.8 min (320 k-points) on 16 vCPUs (Intel Xeon).", "r²SCAN+U single point (26 atoms, 288 k-points, spin-polarised): 2.7 min on 16 vCPUs (Intel Xeon).", "Together these used 94 vCPU-minutes."]}}